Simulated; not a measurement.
{"formula": "EuSnF7", "space_group": "P2_1", "property": "orbital make-up of the electronic states", "method": {"name": "r²SCAN, with Löwdin's projections of the states", "program": "our DFT code", "known_error": "In our tests on 61 crystals, our DFT code and VASP agreed within 0.05 eV on a centre and 1 point on a share nine times in ten, but another choice of orbitals often changes a share by 10 to 60% of itself, and typically moves a centre by 0.1 eV, or by 0.3 for an early metal's d and 0.7 for a metal's p."}, "notes": ["Our DFT code projects the states on free atoms' orbitals, made orthogonal by Löwdin's method, and our own script averages over energy, so counts and shares are approximate.", "A shell's centre is the mean energy of the middle 80% of its filled states, over all its element's atoms, and its marks are the means around their 10% and 90% points. Its count includes its share of the bonds, so a formally empty shell has one too.", "What a shell has below the lowest energy that is counted, as in the 2s bands of N, O and F, is left out, so its count can be short.", "Energies are from the valence-band top, and states are counted down to −12 eV, or −17 for Sn 5s. A shell may have gaps between its marks, so its centre is a mean and needn't be a level. Weight in a distant band can pull a mark far out, and the centre too.", "The shares of the highest filled and the lowest empty state are means over any states that are degenerate with them. Those within 0.3 eV can differ, since a flatter band nearby can outweigh that state.", "The rest of the states lies in shells that aren't named, such as most elements' outer s, or in no orbital, as between the atoms. Most metals' empty p shells aren't projected on, so their neighbours' counts and shares take in part of that weight.", "The d shell of Eu is wide enough to take in part of the neighbours' states, so its weight in the filled states can be too high.", "These states are calculated without spin–orbit coupling, which would split Eu 4f and Sn 5p.", "The remaining notes are on the crystal's structure and ground state.", "A real form can lie above another if it is made at high pressure or temperature. DFT can also misrank two forms, as r²SCAN puts rutile above anatase, and hcp Co above bcc.", "r²SCAN puts Eu's filled 4f levels too high, which narrows the gap of a compound of divalent Eu or closes it, and its volume can be 5% too small. It also binds trivalent Eu too weakly, by about 0.6 eV for each Eu atom beyond its usual error, in our test against measurement.", "Beside the open 4f shell of trivalent Ce, Eu or Yb, the gap in r²SCAN usually opens at the 4f levels, and was 4 to 8 times too narrow in our tests on five oxides.", "With spin–orbit coupling a gap in r²SCAN is usually too narrow, so it needn't be nearer the real one than the gap without.", "r²SCAN can choose the wrong magnetic order, or give one to a crystal that really has none."], "caution": "The crystal's structure or ground state is in some doubt; see the notes after the results.", "structure": {"cell": {"a": 6.092, "b": 5.708, "c": 8.239, "beta": 102.32}, "sites": [["Eu", "2a", 0.1575, 0, 0.1887], ["Sn", "2a", 0.3109, -0.0099, 0.7253], ["F", "2a", 0.0567, 0.2078, 0.7111], ["F", "2a", 0.0475, 0.3139, 0.0267], ["F", "2a", 0.1114, 0.7131, 0.7074], ["F", "2a", 0.2634, -0.0009, 0.4822], ["F", "2a", 0.3655, -0.0135, 0.9693], ["F", "2a", 0.4641, 0.7436, 0.2609], ["F", "2a", 0.4403, 0.2684, 0.2692]], "relaxed_in": "r²SCAN", "starting_structure": "a measured one from the Crystallography Open Database"}, "values": {"filled_shells": {"Eu 5d": {"electrons_per_atom": 0.9, "centre_eV": -3.24, "lower_mark_eV": -4.6, "upper_mark_eV": -2.1}, "Eu 4f": {"electrons_per_atom": 6.1, "centre_eV": -0.57, "lower_mark_eV": -1.7, "upper_mark_eV": -0.1}, "Sn 5s": {"electrons_per_atom": 0.5, "centre_eV": -6.67, "lower_mark_eV": -6.8, "upper_mark_eV": -6.6}, "Sn 5p": {"electrons_per_atom": 0.6, "centre_eV": -4.35, "lower_mark_eV": -4.7, "upper_mark_eV": -2.8}, "F 2p": {"electrons_per_atom": 5.6, "centre_eV": -2.57, "lower_mark_eV": -4.6, "upper_mark_eV": -1.5}}, "shares_within_0.3_eV_of_the_valence_band_top_percent": {"Eu 4f": 92, "F 2p": 6, "the rest": 1}, "shares_within_0.3_eV_of_the_conduction_band_bottom_percent": {"Eu 4f": 94, "F 2p": 5, "the rest": 1}, "shares_of_the_highest_filled_state_percent": {"Eu 4f": 87, "F 2p": 11, "the rest": 1}, "shares_of_the_lowest_empty_state_percent": {"Eu 4f": 96, "F 2p": 3, "the rest": 1}, "other_spins_edge_below_the_valence_band_top_eV": 1.1, "other_spins_edge_above_the_conduction_band_bottom_eV": 3.74, "top_and_bottom_have_opposite_spins": false}, "ground_state": {"method": "r²SCAN", "program": "our DFT code", "energy_above_hull_meV_per_atom": 8, "magnetic_order": "ferromagnetic", "kind_of_order_is_decided_in_this_method": false}, "notes_on_the_results": {"notes": ["The remaining notes are on the crystal's structure and ground state.", "The crystal lies 8 meV per atom above another structure of this formula, one from the Materials Project in space group P2_1/c.", "Its Eu has a moment of about 6 μB, which marks it as trivalent, or nearly so. The real trivalent ion has no moment in its ground state, since its orbital moment, which is left out here, cancels its spin. r²SCAN also puts its one empty majority-spin 4f level at or just above the Fermi level, which closes any real gap or makes it far too narrow.", "The magnetic order is undecided, since the lowest states are too close to rank with confidence."]}, "run_times": {"this_property": ["Our DFT code, r²SCAN single point with density of states (18 atoms, 100 k-points, 700-point k-mesh for the density of states, spin-polarised): 4.8 min on 16 vCPUs (AMD EPYC)."]}}